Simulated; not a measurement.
{"formula": "BaO", "space_group": "Fm-3m", "property": "the band gap in LAK, TASK, mTASK or HLE17, semilocal stand-ins for a hybrid", "method": {"name": "a meta-GGA made for gaps, starting from the crystal as relaxed in r²SCAN", "program": "VASP 6.6.1", "settings": {"functional": "mTASK"}, "run_in": "mTASK", "in_general": "Each meta-GGA is self-consistent on the ground state's structure and magnetic order, without spin–orbit coupling. In our tests against measured gaps, mean errors for s–p semiconductors and wide-gap insulators were: TASK +0.1 and −0.5 eV, mTASK +0.4 and +0.5, LAK −0.2 and −2.4, HLE17 −0.3 and −1.7, and r²SCAN −0.6 and −2.5. All were low for oxides with empty d shells, and TASK averaged −0.7 in oxides and fluorides. VASP gives the levels, and our own scripts find the band edges. Any check in GPAW calls Libxc through a wrapper of our own for LAK and HLE17, and makes some of its PAW files afresh."}, "values": {"band_gap_in_mTASK_in_eV": 3.85, "excess_of_the_least_direct_gap_over_the_band_gap_in_mTASK_in_eV": 0}, "structure": {"cell": {"a": 5.544}, "sites": [["Ba", "4a", 0, 0, 0], ["O", "4b", 0.5, 0.5, 0.5]], "relaxed_in": "r²SCAN", "starting_structure": "a measured one from the Crystallography Open Database"}, "notes_on_the_results": {"notes": ["Band gap in mTASK, by VASP, on the structure that r²SCAN gave: 3.85 eV, direct, at X.", "Band gap in r²SCAN itself, by our DFT code in the ground state: 2.38 eV, direct, at X."]}, "run_times": {"this_calculation": ["VASP, mTASK ground state and band-edge search (2 atoms, 6×6×6 k-mesh): 46 s on 16 vCPUs (AMD EPYC)."]}}